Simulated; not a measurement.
{"step": "CH3CHCH2* → CH3CCH2* + H*", "face": "θ-CuAl₂(101)", "about": "Part of a network of reactions for the thermal atomic layer deposition of CuAl2 on itself. The slab was cut from the crystal at rev-vdW-DF2's lattice (a = 6.044, c = 4.870 Å), and is 6.3 Å thick, with its lowest 42% of atoms held and Al and Cu outermost. In rev-vdW-DF2 its surface energy is 20% above that of the lowest face that was tried, (001), at chemical potentials midway between those of the film's equilibria with its two neighbouring solids. In rev-vdW-DF2's tests of this slab with Cl, CO and an adatom, a finer k-mesh than the energies' moved an energy of adsorption by up to 0.03 eV (2.5%), a wider cell (where the site was the same) by 0.01 eV (1.1%), and more held layers by 0.11 eV (10.4%), where the percentages are of those energies' mean size. By rev-vdW-DF2's static energies this ending would take up more Al even at the film's Al-poor limit, so a lone fragment here binds to a face that would probably be partly covered. The film is taken to be this form of the crystal, though it may grow in another, or be amorphous.", "method": "Plane-wave PAW DFT in our DFT code. rev-vdW-DF2 made the structures and vibrations, from starts that learned potentials proposed, and r²SCAN+rVV10, optB88-vdW and RPBE are single points on those structures. optB88-vdW is close kin to rev-vdW-DF2, so their agreement shows little, and RPBE has no dispersion, so it binds large fragments too weakly. A star marks what is adsorbed. Each fragment is alone in its cell on a clean face, where a film that grows is crowded and rough. Energies are electronic, with no zero-point energy unless they say so. The slab is Al48Cu24, with its lowest 30 atoms held, in a cell of 1.41 nm² by 22.5 Å, with a dipole correction. Its k-mesh is 2×2 shifted for structures and 3×3 shifted for energies, which are extrapolated from a Gaussian smearing of 0.2 eV. Each energy had a search for lower electronic states. rev-vdW-DF2's also tested for a magnet, and the other methods have spin only where it found one. Wavenumbers are with the slab held still, so by the reduced mass the stretch of a bond to one of its atoms is too low, by up to about half where that atom is much the lighter. Reactants and products are each at their lowest found, and apart, from runs that aren't among those timed here. Free molecules and solids were relaxed in rev-vdW-DF2 too, in cells and meshes of their own, and each method has one cutoff for them and the slab. Atoms count as bonded within 1.22 times the sum of their covalent radii plus 0.1 Å, and hollows of different stacking aren't told apart.", "search": "The learned potential PET-MAD began 18 scans and 40 guesses with the bonds half made, and refined the lowest, which it also tried at 24 other places. Another learned potential climbed from 32 copies of the lowest tops. DFT tried 3 of the lowest paths, and a lower one may exist. Moves between sites and conformers are taken to be faster than the step. One calculator jumped between all these structures, which is the likely cause of any warning on its trajectory's energy.", "known_errors": ["Against 15 barriers of small molecules on Ru, Rh, Ir and NiAl, derived from measurements (three are those of functionals that match molecular beams, one of them RPBE), the mean absolute error was 0.41 eV (46% of the mean size) in rev-vdW-DF2, 0.50 (55%) in r²SCAN+rVV10, 0.35 (39%) in optB88-vdW and 0.16 (18%) in RPBE. On average rev-vdW-DF2 put the 7 from the gas 0.56 eV (77%) too low, the 5 splittings on the surface 0.29 eV (31%) too low and the 3 recombinations 0.28 eV (22%) too high. In rev-vdW-DF2, 29 differences between them of over 0.2 eV (0.87 on average) were 58% off, and 86% had the right sign. So rev-vdW-DF2 missed our pass mark (0.2 eV and 25%, with differences under 50% off and 85% right in sign). RPBE met it. Trends between faces are barely tested. No measured case had a halogen, a precursor or a large ligand, or was on Mo or a silicide.", "A random 162 steps were searched again on PET-MAD alone, about three times as hard and from another seed. In rev-vdW-DF2 its top was over 0.1 eV lower (about 14% of a typical barrier) in 24, and that much higher in 11. Only 10 of the lower ones were converged saddles that lead to the products, and those were at most 0.5 eV lower.", "As a test of the program alone, VASP made r²SCAN+rVV10 single points on the same structures for 1099 steps of smaller fragments without spin. Its barriers differed from our DFT code's by a mean 0.004 eV (0.6% of their mean size), and by at most 0.03."], "outcome": "The top is a saddle that was converged on DFT's forces, with a negative curvature along its mode. DFT relaxations from its two sides gave the structures before and after it. Those could stop at 0.05 eV/Å, so either may be a shelf and no true minimum.", "top_above_the_reactants_eV": {"rev-vdW-DF2": 1.12, "r²SCAN+rVV10": 0.99, "optB88-vdW": 1.2, "RPBE": 1.27, "range": "0.28 eV, 24% of their mean size (0.21 eV without RPBE)"}, "top_above_the_free_molecule_eV": {"rev-vdW-DF2": 0.71, "r²SCAN+rVV10": 0.5, "optB88-vdW": 0.73, "RPBE": 1.61, "range": "1.11 eV, 125% of their mean size (0.23 eV without RPBE)", "signs": "agree"}, "reaction_energy_eV": {"rev-vdW-DF2": -0.13, "r²SCAN+rVV10": -0.39, "optB88-vdW": -0.08, "RPBE": -0.1, "range": "0.31 eV, 177% of their mean size (0.31 eV without RPBE)", "signs": "agree"}, "rates": {"about": "By transition-state theory, at kT/h over the highest in free energy of the top and the two sides, with no tunnelling, diffusion or count of equivalent paths. Where two fragments meet, a constant is per site, and is to be multiplied by both coverages. The adsorbate's atoms vibrate harmonically on a rigid slab, with imaginary modes and those under 50 cm⁻¹ raised to that, which understates the entropy of what is loosely bound.", "°C": [200, 300, 400], "forward": {"rev-vdW-DF2_zero_point_change_to_the_top_eV": -0.17, "rev-vdW-DF2_prefactor_over_the_top_at_300_°C_per_s": "5.0e+12", "log10_rate_constant_per_s": {"rev-vdW-DF2": [2.5, 4.3, 5.6], "r²SCAN+rVV10": [3.9, 5.5, 6.7], "optB88-vdW": [1.6, 3.6, 5.0], "RPBE": [0.9, 3.0, 4.5], "range": [3.0, 2.5, 2.2], "range_without_RPBE": [2.3, 1.9, 1.7]}}, "backward": {"rev-vdW-DF2_zero_point_change_to_the_top_eV": -0.07, "rev-vdW-DF2_prefactor_over_the_top_at_300_°C_per_s": "4.7e+12", "log10_rate_constant_per_s": {"rev-vdW-DF2": [0.0, 2.3, 3.9], "r²SCAN+rVV10": [-1.2, 1.2, 3.0], "optB88-vdW": [-0.2, 2.1, 3.7], "RPBE": [-1.3, 1.2, 3.0], "range": [1.3, 1.1, 0.9], "range_without_RPBE": [1.2, 1.1, 0.9]}}, "from_the_gas": {"about": "Of an ideal gas that is trapped at every collision, and then either leaves or takes this step, on 15 sites a nm².", "collisions_per_site_and_s_at_10_Pa": [12000.0, 11000.0, 10000.0], "log10_chance_per_collision": {"rev-vdW-DF2": [-10.8, -9.6, -8.8], "r²SCAN+rVV10": [-8.5, -7.7, -7.2], "optB88-vdW": [-11.0, -9.8, -8.9], "RPBE": [-20.4, -17.6, -15.5], "range": [11.9, 9.9, 8.3], "range_without_RPBE": [2.5, 2.1, 1.7]}}}, "in_rev-vdW-DF2": {"apart": {"CH3CHCH2*": "C to 1 Al (×2)", "CH3CCH2*": "C to 1 Cu; C to 1 Al and 1 Cu", "H*": "H to 1 Al and 1 Cu"}, "along_the_path": {"before": {"eV_against_the_top_on_the_structures_mesh": -0.97, "parting_C4–H5_Å": 1.12, "bonded": "C to 1 Al (×2)"}, "top": {"eV_against_the_top_on_the_structures_mesh": 0.0, "parting_C4–H5_Å": 1.82, "bonded": "C to 1 Al; C to 1 Al and 1 Cu; H to 1 Cu"}, "after": {"eV_against_the_top_on_the_structures_mesh": -0.5, "parting_C4–H5_Å": 2.83, "bonded": "C to 1 Al; C to 1 Al and 1 Cu; H to 1 Al and 1 Cu"}}, "at_the_top": {"bonds_to_the_slab_Å": {"C1–Al(s)": [2.02], "C4–Al(s)": [2.03], "C4–Cu(s)": [2.24], "H5–Cu(s)": [1.58]}, "own_bonds_Å": {"C1–H2": 1.11, "C1–H3": 1.11, "C1–C4": 1.51, "C4–C6": 1.52, "C6–H7": 1.11, "C6–H8": 1.1, "C6–H9": 1.1}, "bader_charge_e": -1.54, "bader_charges_e": {"C1": -0.62, "H2": 0.01, "H3": 0.02, "C4": -0.66, "H5": -0.3, "C6": 0.02, "H7": 0.01, "H8": -0.02, "H9": 0.0}, "work_function_eV": {"clean": 4.6, "with_it": 4.38}, "d_band_centre_of_the_bonded_atoms_when_clean_eV": -3.3, "largest_move_of_a_slab_atom_Å": 0.18, "wavenumbers_cm-1": "911i 114 133 169 215 279 324 412 519 530 563 862 942 994 1007 1087 1111 1339 1346 1407 1422 1639 2853 2886 2926 2945 2957", "structure_Å": "C1 0.00 0.00 1.53; H2 -0.40 -0.40 2.47; H3 1.10 0.06 1.65; C4 -0.56 1.37 1.19; H5 -2.37 1.43 1.06; C6 -0.75 2.27 2.39; H7 0.25 2.52 2.79; H8 -1.25 3.22 2.15; H9 -1.31 1.78 3.21; Al(s) -0.33 -1.20 -0.06; Al(s) 0.06 2.27 -0.52; Cu(s) -2.09 0.71 -0.31"}}, "notes": ["In RPBE the reactant lies above the free molecule at this structure, so that method's rates here mean little.", "No barrier was sought between the gas and its adsorbed state."], "run_times": ["a search for a fragment's poses with the learned potential PET-MAD (81 atoms): 365 s on 16 vCPUs (AMD EPYC).", "a search for a step's saddles with the learned potential PET-MAD (81 atoms): 371 s on 16 vCPUs (Intel Xeon).", "rev-vdW-DF2 search for a saddle and its ends in our DFT code, with the learned potential PET-MAD choosing the steps (81 atoms): 656 s on 16 vCPUs (Intel Xeon).", "rev-vdW-DF2 relaxation of a slab in our DFT code (72 atoms): 53 s on 16 vCPUs (Intel Xeon).", "rev-vdW-DF2 single point on a slab in our DFT code, with a search for lower electronic states, 3 runs (72 to 81 atoms): 18 to 276 s each on 16 vCPUs (AMD EPYC, Intel Xeon).", "r²SCAN+rVV10 single point on a slab in our DFT code, with a search for lower electronic states, 2 runs (72 to 81 atoms): 152 to 440 s each on 16 vCPUs (Intel Xeon).", "optB88-vdW single point on a slab in our DFT code, with a search for lower electronic states, 2 runs (72 to 81 atoms): 28 to 55 s each on 16 vCPUs (AMD EPYC).", "RPBE single point on a slab in our DFT code, with a search for lower electronic states, 2 runs (72 to 81 atoms): 21 to 44 s each on 16 vCPUs (AMD EPYC).", "searches for saddles and their ends with a learned potential, and not DFT (81 atoms): 21 s on one shared H100.", "rev-vdW-DF2 force constants of an adsorbate by finite differences in our DFT code, 2 runs (81 atoms): 349 to 784 s each on 16 vCPUs (Intel Xeon)."]}